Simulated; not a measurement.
{"formula": "AgMg5S6", "space_group": "C2/m", "property": "electric field gradients and quadrupole couplings", "method": {"name": "r²SCAN", "program": "dft", "known_error": "In our tests on 74 crystals, 83 quadrupole couplings of various elements lay typically 10% from the measured ones, and within 25% four times in five, though small ones can be far off."}, "notes": ["The gradients are for atoms at rest. Vzz is the tensor's principal value of largest size. A coupling is the size of eQVzz/h, for the isotope's tabulated quadrupole moment Q (Stone, IAEA, INDC(NDS)-0833, 2021). A site's number counts its element's sites in the structure's order."], "caution": "Some of these results are doubtful; see the notes after them.", "structure": {"cell": {"a": 6.472, "b": 11.02, "c": 6.476, "beta": 111.34}, "sites": [["Ag", "2a", 0, 0, 0], ["Mg", "2d", 0, 0.5, 0.5], ["Mg", "4g", 0, 0.3351, 0], ["Mg", "4h", 0, 0.1605, 0.5], ["S", "4i", 0.2663, 0, 0.7378], ["S", "8j", 0.2452, 0.1685, 0.2496]], "relaxed_in": "r²SCAN", "starting_structure": "a calculated one from the Alexandria database"}, "values": {"sites": {"Ag": {"Vzz_1e21_V_per_m2": -5.95, "asymmetry": 0.09}, "Mg1": {"Vzz_1e21_V_per_m2": -1.19, "asymmetry": 0.05, "Vzz_axis": "towards a neighbouring S", "isotope": "25Mg", "quadrupole_coupling_size_MHz": 5.71, "highest_NQR_line_MHz": 1.71}, "Mg2": {"Vzz_1e21_V_per_m2": 0.86, "asymmetry": 0.04, "Vzz_axis": "towards a neighbouring S", "isotope": "25Mg", "quadrupole_coupling_size_MHz": 4.12, "highest_NQR_line_MHz": 1.24}, "Mg3": {"Vzz_1e21_V_per_m2": 0.31, "asymmetry": 0.27, "Vzz_axis": "at 84° to its shortest bond (to S)", "isotope": "25Mg", "quadrupole_coupling_size_MHz": 1.48, "highest_NQR_line_MHz": 0.437}, "S1": {"Vzz_1e21_V_per_m2": 0.86, "asymmetry": 0.71, "isotope": "33S", "quadrupole_coupling_size_MHz": 1.45, "highest_NQR_line_MHz": 0.78}, "S2": {"Vzz_1e21_V_per_m2": 7.08, "asymmetry": 0.06, "isotope": "33S", "quadrupole_coupling_size_MHz": 11.9, "highest_NQR_line_MHz": 5.94}}}, "ground_state": {"method": "r²SCAN", "program": "dft", "energy_above_hull_meV_per_atom": 71, "magnetic_order": "none"}, "notes_on_the_results": {"notes": ["At Ag, S1 and S2, a coarser mesh of k-points may change the gradient by up to a quarter, or by 0.04 × 10²¹ V/m² where it is small.", "The remaining notes are on the crystal's structure and ground state.", "The ground state's Fermi level lies about 0.6 eV below a gap of about 2.3 eV, with 1 hole between them for every 12 atoms."]}, "run_times": {"this_property": ["r²SCAN single point with electric field gradients, 2 runs (12 atoms): 11 s (448 k-points) and 19 s (864 k-points) on 16 vCPUs (AMD EPYC)."]}}